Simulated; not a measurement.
{"formula": "Au5In", "space_group": "C2/m", "property": "orbital make-up of the electronic states", "method": {"name": "r²SCAN, with Löwdin's projections of the states", "program": "our DFT code", "known_error": "In our tests on 61 crystals, our DFT code and VASP agreed within 0.05 eV on a centre and 1 point on a share nine times in ten, but another choice of orbitals often changes a share by 10 to 60% of itself, and typically moves a centre by 0.1 eV, or by 0.3 for an early metal's d and 0.7 for a metal's p."}, "notes": ["Our DFT code projects the states on free atoms' orbitals, made orthogonal by Löwdin's method, and our own script averages over energy, so counts and shares are approximate.", "A shell's centre is the mean energy of the middle 80% of its filled states, over all its element's atoms, and its marks are the means around their 10% and 90% points. Its count includes its share of the bonds, so a formally empty shell has one too.", "Energies are from the Fermi level, and states are counted down to −12 eV, or −17 for In 5s and In 5p. A shell may have gaps between its marks, so its centre is a mean and needn't be a level. Weight in a distant band can pull a mark far out, and the centre too.", "Densities of states are of both spins, and are converged to about 5%, except beside narrow peaks and in dips. Those at the Fermi level are averaged over about 0.1 eV, so beside a steep edge they take in its tail.", "These states are calculated without spin–orbit coupling, which would split Au 5d and In 5p."], "caution": "Some of these results are doubtful; see the notes after them.", "values": {"filled_shells": {"Au 5d": {"electrons_per_atom": 9.7, "centre_eV": -4.58, "lower_mark_eV": -6.4, "upper_mark_eV": -2.7}, "In 5s": {"electrons_per_atom": 1.3, "centre_eV": -6.33, "lower_mark_eV": -9.3, "upper_mark_eV": -1.0}, "In 5p": {"electrons_per_atom": 2.4, "centre_eV": -4.37, "lower_mark_eV": -7.6, "upper_mark_eV": -0.6}}, "states_at_the_fermi_level_per_eV_per_atom": 0.29, "mean_states_per_eV_per_atom_in_ranges_from_the_fermi_level": {"−1.5 to 0 eV": 0.29, "−0.3 to 0 eV": 0.29, "0 to 0.3 eV": 0.29, "0 to 1.5 eV": 0.28}, "shares_at_the_fermi_level_percent": {"Au 5d": 25, "In 5p": 23, "In 5s": 8, "the rest": 44}, "states_at_the_fermi_level_per_eV_per_atom_of_its_element": {"Au 5d": 0.088, "In 5s": 0.14, "In 5p": 0.4}}, "structure": {"cell": {"a": 9.423, "b": 4.134, "c": 5.91, "beta": 109.4}, "sites": [["Au", "2a", 0, 0, 0], ["Au", "4i", 0.3295, 0, 0.669], ["Au", "4i", 0.3379, 0, 0.1674], ["In", "2c", 0, 0, 0.5]], "relaxed_in": "r²SCAN", "starting_structure": "a calculated one from the Alexandria database"}, "ground_state": {"method": "r²SCAN", "program": "our DFT code", "energy_above_hull_meV_per_atom": 5, "magnetic_order": "none"}, "notes_on_the_results": {"notes": ["Within 1.5 eV of the Fermi level the density of states, per eV and atom and averaged over about 0.1 eV, is highest (0.34) at −0.70 eV. Within 1.5 eV of the Fermi level it is lowest (0.25) at −1.10 eV.", "The rest of the states lies in shells that aren't named, such as most elements' outer s, or in no orbital, as between the atoms. At the Fermi level it is so large that the named shells are a poor description. Most metals' empty p shells aren't projected on, so their neighbours' counts and shares take in part of that weight."]}, "run_times": {"this_property": ["Our DFT code, r²SCAN single point with density of states (6 atoms, 700 k-points, 3,888-point k-mesh for the density of states): 36 s on 16 vCPUs (AMD EPYC)."]}}